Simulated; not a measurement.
{"formula": "Fe2NiZn", "space_group": "P4mm", "property": "magnetic moments under pressure", "method": {"name": "r²SCAN, from cells of slightly less and more volume with the shape and atoms relaxed, at 0 K", "program": "dft", "known_error": "In our tests of r²SCAN on three strongly magnetic metals, the net moment's fall with pressure was within 12% of the measured one in two of them, but three times too small in YFe₂, and in 29 crystals whose d ln m/d ln V was 1 or more, another meta-GGA found no magnetic order in half, and typically differed by a factor of two in the rest."}, "notes": ["The remaining notes are on the crystal's structure and ground state.", "r²SCAN puts the magnetic metals Cr, Fe and Co too low in energy beside many of their compounds, so one that has been made can seem unstable, most of all where that element is among its competing phases.", "r²SCAN can give a metal moments that are too large, or that the real one lacks, and can choose the wrong order."], "caution": "Some of these results are doubtful; see the notes after them.", "values": {"log_moment_slope_with_log_volume": 0.55, "hydrostatic_bulk_modulus_GPa": 160}, "structure": {"cell": {"a": 2.546, "c": 7.321}, "sites": [["Fe", "1a", 0, 0, 0], ["Fe", "1b", 0.5, 0.5, 0.2615], ["Ni", "1a", 0, 0, 0.4956], ["Zn", "1b", 0.5, 0.5, 0.7352]], "relaxed_in": "r²SCAN", "starting_structure": "a calculated one from the Alexandria database"}, "ground_state": {"method": "r²SCAN", "program": "dft", "energy_above_hull_meV_per_atom": 76, "magnetic_order": "ferromagnetic"}, "notes_on_the_results": {"notes": ["With 2% less and more volume (steps of 0.02 in ln V), and the shape and atoms relaxed, in the same magnetic order, the pressure changes by +3.37 and −3.05 GPa, which is a bulk modulus of 160 GPa. Each 1% of volume changes a by 0.36% and c by 0.28%.", "The integral of the spin density's size, which is 1.70 μB per atom, changes by −1.09% when squeezed and by +1.11% when stretched, so d ln m/d ln V is 0.55. The net moment changes by −0.057 and +0.060 μB per formula unit.", "Its elastic constants didn't settle whether the structure is mechanically stable, and these results are for it with its symmetry kept."]}, "run_times": {"this_property": ["r²SCAN relaxation in a fixed cell, 7 runs (4 atoms, 4,332 k-points, spin-polarised): from 19 s (1 step) to 45 s (4 steps) on 16 vCPUs (Intel Xeon), summing to 3.1 min."]}}